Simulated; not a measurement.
{"formula": "Zr3Ni", "space_group": "P4/mmm", "property": "optical response and colour of a metal", "method": {"name": "r²SCAN", "program": "dft", "known_error": "In our tests on 21 metals, its reflectance near 633 nm missed the measured one by 4 percentage points in the median, but by 19 to 28 in copper, TiN and AuAl₂, and in an earlier test by 38 in VN."}, "notes": ["The spectrum is that of independent particles, without local fields or spin–orbit coupling. The free electrons' damping isn't calculated, but taken as 0.1 eV. The transitions between bands are smeared by 0.1 eV, and their lifetimes, which would smooth peaks and dips, are left out.", "A reflectance is a flat surface's at normal incidence, and the colour is that of its mirror reflection in daylight. They and ε are means over polarisations. The film is free-standing and has that mean ε, and the sunlight is AM1.5G. The sphere is far smaller than the wavelength, and a value for a range is a mean over photon energy.", "The lowest plasmon is taken as the first energy at which ε₁ rises through zero with an ε₂ under 2, or under 5 if that zero is sharp. The strongest peak of energy loss can lie far higher. Over 8 eV ε₁ often grazes zero, so the plasmon can be many eV wide, and another zero could have counted. Its energy hasn't been tested against measurement."], "caution": "The crystal's structure or ground state is in some doubt; see the notes after the results.", "structure": {"cell": {"a": 3.223, "c": 7.536}, "sites": [["Zr", "1a", 0, 0, 0], ["Zr", "2h", 0.5, 0.5, 0.2884], ["Ni", "1b", 0, 0, 0.5]], "relaxed_in": "r²SCAN", "starting_structure": "a calculated one from the Alexandria database"}, "values": {"unscreened_plasma_energy_of_free_electrons_eV": 4.06, "least_unscreened_plasma_energy_over_polarisations_eV": 3.86, "polarisation_of_plasmon_and_onset": "none, as they are those of the mean ε", "lowest_plasmon_eV": 16.79, "interband_onset_eV": null, "reflectance_percent": {"450 nm": 52, "550 nm": 62, "633 nm": 66, "650 nm": 66}, "permittivity_at_633_nm": {"ε1": -11, "ε2": 24}, "interband_ε2": {"0.5 eV": 102, "0.75 eV": 72, "1 eV": 56, "1.25 eV": 44, "1.5 eV": 37, "2 eV": 22, "3 eV": 15, "5 eV": 9.4}, "plasmonic_quality_−ε1/ε2_at_633_nm": 0.46, "colour_CIELAB": {"L*": 83, "a*": 1, "b*": 8, "C*": 8}, "sunlight_absorbed_by_an_opaque_piece_percent": 35, "daylight_through_a_10_nm_film_percent": 23, "width_of_hyperbolic_range_eV": 0.0, "absorption_of_a_small_sphere_in_water_um2_per_um3": {"400 to 700 nm": 15, "700 to 1350 nm": 3.5}, "mean_interband_ε2_from_800_to_2500_nm": 60}, "ground_state": {"method": "r²SCAN", "program": "dft", "energy_above_hull_meV_per_atom": 60, "magnetic_order": "none"}, "notes_on_the_results": {"notes": ["The free electrons' plasma energy is 4.06 eV (4.1 across c and 3.9 along c). With the transitions between bands, the lowest plasmon lies at 16.79 eV, where the mean ε₁ rises through zero and ε₂, with the free electrons' part, is 0.51.", "The mean ε₂ of the transitions between bands is already over 1 at 0.3 eV, the lowest energy that is looked at, so no onset is given. A clear window, in which it stays under 1 just above the plasmon, is looked for only where the plasmon lies under 5 eV.", "At 633 nm, depending on the polarisation, it reflects 67% across c and 64% along c, a contrast of 3 points.", "The absorption of a small sphere of it in water has no strong, clear peak between 0.5 and 5 eV, but rises to 57 μm² per μm³ by 5 eV. The sphere's plasmon needs ε₁ near −3.5 and a small ε₂.", "From 0.35 eV to 0.58 eV, ε₁ is negative for one polarisation and positive for another. But to count as hyperbolic it has to be larger in size than ε₂ in both, and no such range is 0.05 eV wide. Within that stretch it comes nearest at 0.44 eV, where ε is −29 + 112i across c and 30 + 129i along c.", "The remaining notes are on the crystal's structure and ground state.", "Another structure of this formula, one built by analogy with a form of Zr₃Fe, in space group Cmcm, lies 55 meV per atom below the crystal."]}, "run_times": {"this_property": ["r²SCAN single point with independent-particle optics (4 atoms, 726 k-points, 363-point k-mesh for the optics, 72 bands, k·p interpolation between the k-points): 50 s on 4 vCPUs (Intel Xeon)."]}}